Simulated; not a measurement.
{"material": "P-4m2 AlInAs₂(001) [zincblende (100)] on P4₂/ncm AuBr(001)", "family": "junctions of semiconductors and insulators", "design": {"substrate": "AuBr", "film": "AlInAs2", "fit": 1}, "method": "One abrupt interface between two stoichiometric slabs in vacuum, at 0 K, with the film strained to the substrate. Indices are on the axes of each space group's standard setting. Each crystal was relaxed beforehand in r²SCAN+rVV10 in VASP. The learned potential PET-MAD ranked its faces and endings, and with D3 chose the arrangement, and but for magnetic metals and some other magnets set the film's thinning and inner displacements and each slab's far face, which DFT holds as they are. r²SCAN+rVV10 in our DFT code (PAW, 480 eV, dipole correction) relaxed up to 6 Å on each side of the interface, and the same atoms of each slab alone, for up to three pairs of endings. The values are those of the pair with the highest work of separation less the cost of its two cuts, which is the potential's less what the bare slabs gain in DFT. Band edges are those of the unstrained bulk crystals in HSE06, plus any spin–orbit shift from r²SCAN in VASP, lined up by the atoms' potentials in each slab's middle, and followed to the interface along any field there.", "check_against_measurements": {"summary": "The valence offsets were compared with published measurements on 103 pairs, whatever face was measured, and the conduction offsets on 40, many of them derived from measured gaps. They were 0.91 and 0.93 eV off (root mean square). Half of the valence offsets were within 0.38 eV, but 19 missed by over 1 eV, and the worst by 3.9 eV. Sorted afterwards, those with a face that is said to be made neutral by a partly filled plane, or with a warning of a field, did no better than predicting no change, and those with a gap of over 6 eV were about 1.2 eV off. The work and the dipole are unchecked. About a fifth of the library was added after this comparison: most of its magnets, ordered alloys and semimetals, every crystal of over 24 atoms, and those with Pr, Nd or a noble gas.", "properties": {"valence offset": {"bar": "missed, with a mean error in a change of 0.92 eV, against a bar of 0.35 and 1.76 for predicting no change", "least_change_taken_as_resolved": "0.95 eV"}, "conduction offset": {"bar": "missed, with a mean error in a change of 0.70 eV, against a bar of 0.35 and 1.42 for predicting no change", "least_change_taken_as_resolved": "0.95 eV"}}}, "warnings": ["Under this face, AlInAs₂'s ordered cell has planes with unlike shares of In and Al, where a random alloy's are alike. So its bare levels and the values belong to this ordering and ending, and needn't be the alloy's.", "AlInAs₂ is a small ordered cell, which stands for a crystal whose mixed atoms are usually disordered. Its gap and band edges may differ from a random one's by a few tenths of an eV.", "Nothing tests how far the two crystals would react in time, or whether this interface could be grown. Other faces, endings or oxygen contents can give very different values."], "caution": "Some of these results are doubtful; see the notes after them.", "substrate": {"formula": "AuBr", "space_group": "P4_2/ncm", "lattice_lengths_A": [4.184, 4.184, 12.564], "face": "(001)", "cells_in_the_ending": 1, "outer_planes_before_relaxing": "Br, Au₂ at 2.0 Å", "on_the_relaxed_bare_face": "each element's outermost atom lies at a depth of 0.0 Å for Br and 2.0 Å for Au", "hse06_gap_eV": 2.5, "r2scan_rvv10_gap_without_spin_orbit_coupling_eV": 1.82, "spin_orbit_coupling_included": true, "bare_ionisation_energy_eV": 5.8, "bare_electron_affinity_eV": 3.3}, "film": {"formula": "AlInAs2", "space_group": "P-4m2", "lattice_lengths_A": [4.14, 4.14, 5.898], "face": "(001)", "cells_in_the_ending": 2, "outer_planes_before_relaxing": "In, As₂ at 1.6 Å, Al₂ at 2.9 Å", "on_the_relaxed_bare_face": "each element's outermost atom lies at a depth of 0.0 Å for In, 0.3 Å for As and 1.7 Å for Al", "note": "The lattice lengths are the unstrained crystal's, and the bare levels the strained film's.", "hse06_gap_eV": 1.4, "r2scan_rvv10_gap_without_spin_orbit_coupling_eV": 1.22, "spin_orbit_coupling_included": true, "bare_ionisation_energy_eV": 4.97, "bare_electron_affinity_eV": 3.57}, "fit": "2 cells of AlInAs₂(001) on 2 of AuBr(001), with [110] along [110], in 35.0 Å² and 56 atoms; the film is strained by +1.1% and +1.1% in the plane and −1.2% along its normal", "values": {"valence_offset_eV": 1.39, "conduction_offset_eV": 0.28, "work_of_separation_J_per_m2": 0.31, "shortest_distance_across_A": 3.27, "interface_dipole_eV": 0.56, "alignment": "staggered (type II), with the lower conduction edge in AuBr and the higher valence edge in AlInAs₂"}, "standard_errors": {}, "definitions": {"valence_offset_eV": "The film's valence edge less the substrate's.", "conduction_offset_eV": "The film's conduction edge less the substrate's.", "work_of_separation_J_per_m2": "The energy to part the interface into two relaxed slabs, with the film still strained.", "shortest_distance_across_A": "The shortest distance between an atom of the substrate and one of the film.", "interface_dipole_eV": "How far joining raises the film's levels against the substrate's, from where a common vacuum level puts them."}, "search": ["the learned potential PET-MAD, with D3's dispersion, relaxed 32 placings, and has a work of separation of 0.37 J/m² for this one", "AuBr ends, before relaxing and in one cell of its face, in Br, Au₂ at 2.0 Å", "AlInAs₂(001) is made neutral by a partly filled outer plane, and ends, before relaxing and in 2 cells of its face, in In, As₂ at 1.6 Å, Al₂ at 2.9 Å", "AlInAs₂'s indices are on its ordered cell's axes, and its (001) is the (100) face of its parent zincblende"], "other_endings": [], "bonding": "shortest distance across 3.27 Å (In–Br, the film's atom first); contacts within 1.17 times their covalent radii and 0.7 Å of both atoms' shortest: none", "structure": {"cell_A": [[4.184, 4.184, 0.0], [-4.184, 4.184, 0.0], [0.0, 0.0, 53.76]], "symbols": "Br Au Au Br Br Au Au Br Br Au Au Br Br Au Au Br Br Au Au Br Br Au Au Br In As As Al Al As As In In As As Al Al As As In In As As Al Al As As In In As As Al Al As As In", "substrate_atoms": 24, "positions_from_the_learned_potential_A": [[0.0, 2.09, 6.97], [-3.14, 5.22, 8.96], [-1.04, 7.31, 8.96], [-2.09, 4.18, 10.95], [0.0, 2.09, 13.25], [-1.05, 5.23, 15.24], [1.05, 3.14, 15.24], [-2.09, 4.18, 17.22], [0.01, 2.07, 19.5], [-3.12, 5.22, 21.5], [3.14, 3.15, 21.5], [-1.99, 4.25, 23.5], [0.0, 6.27, 6.97], [1.05, 5.22, 8.96], [-1.04, 3.13, 8.96], [2.09, 4.18, 10.95], [0.0, 6.28, 13.25], [-1.05, 1.05, 15.24], [-3.14, 3.14, 15.24], [2.09, 4.18, 17.22], [0.0, 6.3, 19.5], [1.06, 5.25, 21.48], [-1.03, 3.13, 21.47], [2.02, 4.13, 23.5], [0.01, 4.18, 46.79], [-2.46, 4.19, 46.59], [2.48, 4.19, 46.6], [-2.08, 6.28, 45.19], [-2.08, 2.1, 45.19], [0.01, 6.26, 43.83], [0.01, 2.11, 43.83], [0.01, 4.18, 42.25], [-4.17, 4.18, 42.25], [-2.08, 4.18, 40.67], [2.1, 4.18, 40.67], [-2.08, 6.27, 39.34], [-2.08, 2.09, 39.34], [0.01, 6.27, 38.0], [0.01, 2.09, 38.0], [0.01, 4.18, 36.42], [-4.17, 4.18, 36.42], [-2.08, 4.18, 34.84], [2.1, 4.18, 34.84], [-2.08, 6.27, 33.51], [-2.08, 2.09, 33.51], [0.01, 6.27, 32.18], [0.01, 2.09, 32.18], [0.01, 4.18, 30.59], [-4.17, 4.18, 30.59], [-2.09, 4.18, 29.02], [2.11, 4.18, 29.03], [-2.09, 6.27, 27.67], [-2.08, 2.09, 27.68], [0.01, 5.91, 26.29], [0.0, 2.46, 26.28], [-4.17, 4.18, 25.83]], "relaxed_positions_A": [[0.0, 2.09, 6.97], [-3.14, 5.22, 8.96], [-1.04, 7.31, 8.96], [-2.09, 4.18, 10.95], [0.0, 2.09, 13.25], [-1.05, 5.23, 15.24], [1.05, 3.14, 15.24], [-2.09, 4.18, 17.22], [0.01, 2.06, 19.5], [-3.12, 5.22, 21.49], [3.14, 3.16, 21.5], [-1.98, 4.25, 23.47], [0.0, 6.27, 6.97], [1.05, 5.22, 8.96], [-1.04, 3.13, 8.96], [2.09, 4.18, 10.95], [0.0, 6.28, 13.25], [-1.05, 1.05, 15.24], [-3.14, 3.14, 15.24], [2.09, 4.18, 17.22], [0.0, 6.31, 19.5], [1.05, 5.25, 21.47], [-1.03, 3.13, 21.47], [2.0, 4.13, 23.48], [0.01, 4.18, 46.8], [-2.46, 4.19, 46.6], [2.48, 4.19, 46.61], [-2.08, 6.28, 45.19], [-2.08, 2.1, 45.19], [0.01, 6.26, 43.84], [0.01, 2.11, 43.84], [0.01, 4.18, 42.26], [-4.17, 4.18, 42.26], [-2.08, 4.18, 40.68], [2.1, 4.18, 40.68], [-2.08, 6.28, 39.34], [-2.08, 2.09, 39.34], [0.01, 6.28, 38.01], [0.01, 2.09, 38.01], [0.01, 4.18, 36.43], [-4.17, 4.18, 36.43], [-2.08, 4.18, 34.85], [2.1, 4.18, 34.85], [-2.08, 6.28, 33.52], [-2.08, 2.09, 33.52], [0.01, 6.28, 32.18], [0.01, 2.09, 32.18], [0.01, 4.18, 30.6], [-4.17, 4.18, 30.6], [-2.09, 4.18, 29.02], [2.11, 4.18, 29.02], [-2.08, 6.28, 27.67], [-2.08, 2.09, 27.68], [0.01, 5.91, 26.26], [0.01, 2.46, 26.26], [-4.17, 4.19, 25.9]], "largest_force_eV_per_A": 0.043}, "notes_on_the_results": {"warnings": ["AlInAs₂'s bare levels, and so the dipole, are those of its partly filled plane, and may be far from a real surface's. So may the line-up, where the crystals hardly bond.", "The calculated cell of AuBr differs in shape from its measured one by over 5%, so the fit and the strains may not be the real crystal's.", "Alone, the slab of AlInAs₂ has rearranged, moving an atom of In by 1.2 Å, much as in the joined cell. Its bare levels are that slab's, and the work is measured against it."]}, "run_times": ["structure search with the learned potential PET-MAD and D3 (56 atoms): 125 s on 16 vCPUs (AMD EPYC).", "r²SCAN+rVV10 potentials and edges of a bulk crystal in our DFT code, 2 runs (4 to 8 atoms): 4 to 5 s each on 16 vCPUs (AMD EPYC).", "HSE06 band edges of a bulk crystal in our DFT code, 2 runs (4 to 8 atoms): 7 to 9 s each on 16 vCPUs (AMD EPYC).", "r²SCAN+rVV10 relaxation of a slab in our DFT code, 3 runs (24 to 56 atoms): 23 to 135 s each on 16 vCPUs (AMD EPYC).", "r²SCAN+rVV10 single point of a slab in our DFT code, 3 runs (24 to 56 atoms): 9 to 71 s each on 16 vCPUs (AMD EPYC)."]}